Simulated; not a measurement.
{"formula": "Ba2AgAu4Sn3", "space_group": "P-4m2", "property": "electric field gradients and quadrupole couplings", "method": {"name": "r²SCAN", "program": "dft", "known_error": "These runs use's own PAW data, which differ from the ground state's."}, "notes": ["The gradients are for atoms at rest. Vzz is the tensor's principal value of largest size. A coupling is the size of eQVzz/h, for the isotope's tabulated quadrupole moment Q (Stone, IAEA, INDC(NDS)-0833, 2021). A site's number counts its element's sites in the structure's order.", "Spin–orbit coupling is left out, which can move the gradients at and beside Au and Sn. In our tests it moved some heavy elements' by next to nothing, and Bi's in Bi₂Se₃ by over half."], "caution": "Some of these results are doubtful; see the notes after them.", "structure": {"cell": {"a": 4.853, "c": 10.961}, "sites": [["Ba", "2g", 0, 0.5, 0.25], ["Ag", "1a", 0, 0, 0], ["Au", "1c", 0.5, 0.5, 0.5], ["Au", "1d", 0, 0, 0.5], ["Au", "2g", 0, 0.5, 0.8743], ["Sn", "1b", 0.5, 0.5, 0], ["Sn", "2g", 0, 0.5, 0.6251]], "relaxed_in": "r²SCAN", "starting_structure": "a calculated one from the Alexandria database"}, "values": {"sites": {"Ba": {"Vzz_1e21_V_per_m2": -1.7, "asymmetry": 0.37, "isotope": "137Ba", "quadrupole_coupling_size_MHz": 9.7, "highest_NQR_line_MHz": 4.96}, "Ag": {"Vzz_1e21_V_per_m2": 7.51, "asymmetry": 0.0}, "Au1": {"Vzz_1e21_V_per_m2": -0.86, "asymmetry": 0.0, "Vzz_axis": "along c", "isotope": "197Au", "quadrupole_coupling_size_MHz": 11.4, "highest_NQR_line_MHz": 5.72}, "Au2": {"Vzz_1e21_V_per_m2": -3.96, "asymmetry": 0.0, "Vzz_axis": "along c", "isotope": "197Au", "quadrupole_coupling_size_MHz": 52.3, "highest_NQR_line_MHz": 26.2}, "Au3": {"Vzz_1e21_V_per_m2": 17.4, "asymmetry": 0.37, "Vzz_axis": "at right angles to c", "isotope": "197Au", "quadrupole_coupling_size_MHz": 230, "highest_NQR_line_MHz": 118}, "Sn1": {"Vzz_1e21_V_per_m2": -3.81, "asymmetry": 0.0}, "Sn2": {"Vzz_1e21_V_per_m2": -1.69, "asymmetry": 0.74}}}, "ground_state": {"method": "r²SCAN", "program": "dft", "energy_above_hull_meV_per_atom": 4, "magnetic_order": "none"}, "notes_on_the_results": {"notes": ["By Löwdin's projections in the DFT code, Au1's d orbitals hold 9.66 electrons, and dxy + dx²−y² − (dxz + dyz)/2 − dz² is 0.00, with z along the axis of Vzz; Au2's d orbitals hold 9.66 electrons, and dxy + dx²−y² − (dxz + dyz)/2 − dz² is +0.01, with z along the axis of Vzz; Au3's d orbitals hold 9.67 electrons, and dxy + dx²−y² − (dxz + dyz)/2 − dz² is −0.05, with z along the axis of Vzz. These counts move charge from anions to cations, so they compare only between sites with like neighbours, and to about 0.03 electron. A positive imbalance makes Vzz more positive, but uneven p orbitals, which aren't counted, often outweigh it.", "The gradient at Au1, Au2 and Au3 is less sure than the known error says. Those of linear gold(I) were 11 to 38% too small, and those of square-planar gold(III) up to 1.9 mm/s off, most of all where the measured one is near zero.", "At Ba, Ag, Sn1 and Sn2, a coarser mesh of k-points may change the gradient by up to a quarter, or by 0.04 × 10²¹ V/m² where it is small."]}, "run_times": {"this_property": ["r²SCAN single point with electric field gradients (10 atoms, 1,568 k-points): 3.8 min on 4 vCPUs (Intel Xeon).", "r²SCAN single point with electric field gradients on a coarser k-mesh as a check (10 atoms, 726 k-points): 1.8 min on 4 vCPUs (Intel Xeon).", "r²SCAN single point (10 atoms, 384 k-points): 63 s on 4 vCPUs (AMD EPYC).", "Together these used 27 vCPU-minutes."]}}